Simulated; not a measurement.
{"what": "The passage of one Zn atom through monolayer GaS with one S vacancy in the upper face.", "series": ["Metals through monolayer GaS with one S vacancy in the upper face (the metal changes)", "Zn through openings in monolayer GaS (the opening changes)", "Zn through sheets with one chalcogen vacancy in the upper face (the sheet changes)"], "method": "Plane-wave PAW DFT in our DFT code, with a smooth cutoff about 360 eV, Gaussian smearing of 0.01 eV, a dipole correction and a search for lower electronic states at each minimum and top. Structures, and every value that names no other method, are from r²SCAN+rVV10 on Γ alone, at its own lattice constant. The values of HSE06+rVV10, rev-vdW-DF2, RPBE are single points at those structures, and not their own minima or saddles. HSE06's rVV10 has our DFT code's own fitted damping. RPBE has no dispersion. Each value under energies includes the change that r²SCAN+rVV10 gave on a Γ-centred 3×3 k-mesh. The periodic cell is neutral, with one guest, and the sheet free-standing, with no substrate, metal film or field. Energies are static, with no zero-point or thermal terms, and with collinear spin and no spin–orbit coupling.", "search": "The learned potential PET-MAD-S 1.6 proposed the structures: it dropped the atom on up to ten spots of each face (or of one, where they're alike) and put it at 16 random places in the sheet, all within 2.7 Å of the defect's middle, and relaxed 7 ways through, of which 3 had their minima relaxed in DFT. The minima and tops given here were then relaxed in r²SCAN+rVV10, with every atom free and the cell fixed, the tops by a climbing elastic band. The atom was also dropped into the widest channel in r²SCAN+rVV10 itself. The path is the lowest over all those hops, which may be joined through copies by symmetry. Hops that looked far lower than the highest weren't climbed. No path was tried on which the atom stays behind in place of one of the sheet's, so a lower route may exist. The landings and the path were chosen on the coarser k-mesh. In choosing the deepest minimum, one more within 0.15 eV of the lowest was also compared on the finer one.", "lab_check": "The barriers are unchecked, as we found no measured one for a metal's passage through a known opening. Against related measurements, mostly on supported sheets or bulk crystals, r²SCAN+rVV10 missed two of our marks. Taking a top under the free atom's energy plus 0.3 eV as passable, it gave 4 of 5 reported outcomes (3 of them inferred with DFT's help), but not the only one that was blocked, Au at bilayer silica. For K on graphene it gave a binding 46% (0.46 eV) stronger, and a height just over 7% lower, than those on graphite, against marks of 25% and 7%. It met our marks on 6 bond lengths in graphene's holes (1.2% off on average; 4 are EXAFS fits of N-doped carbon powders) and on adatoms' sites and magnetism (5 of 6 right, but not Co's site).", "known_errors": "The search can miss a lower path or minimum. A second one, with other random starts and twice the effort, moved 5 of 58 random cases' barriers by over 0.1 eV: one down by 0.4 eV (53%), and four up by 8 to 14%. Another learned potential led DFT to a barrier over 0.1 eV lower in 2 of 27 (by 4 to 5%), and to such a deeper minimum in 1 of 28 (by 7% of its binding). Cells about twice as large moved 10 barriers by 0.05 eV on average (1.5% of their mean, but 45% of the smallest), and their binding energies by up to 7%, though the cases that depend most on the k-mesh weren't among them. In 4 cases VASP, on the same structures, differed by up to 0.02 eV in the barrier (at most 8%) and up to 0.13 eV in the binding energy (29% of that one).", "definitions": "A minimum counts if the guest has pulled none of the sheet's atoms from its place and lies within 3.5 Å of the defect's axis, or else only where no other was found. A landing is the lowest such one that an atom dropped from that side relaxed into, which can lie within the sheet, or at which the proposed paths stopped at over 2.8 Å from the middle on that side, if the way from there has the same top. A barrier is the path's top over that landing, so it leaves out the energy to get away again afterwards. The binding energy is the free atom's and the empty sheet's, less that of the deepest minimum that counts, which needn't lie on the path. A height is over the sheet's middle plane, as that lies about the atom. The solid metal is hcp Zn. An atom is out of its place if it has lost over half of its bonds or, except at a landing, if the guest has taken its site. Such exchanges weren't searched for, and can lie much deeper.", "doubts": ["Some of these results are doubtful; see the notes after them."], "empty_sheet": {"cell": "Ga32S31", "unstrained_lattice_constant_A": 3.577, "faces_are_alike": false, "widest_straight_channel_radius_to_the_nuclei_A": 1.96, "cell_moment_muB": {"r²SCAN+rVV10": 0.0, "HSE06+rVV10": 0.0, "rev-vdW-DF2": 0.0, "RPBE": 0.0}, "highest_filled_and_lowest_empty_level_from_the_upper_vacuum_eV": {"r²SCAN+rVV10": [-6.12, -4.05], "HSE06+rVV10": [-6.36, -3.89]}, "about": "This is the lowest form that was found from starts near the plain cut. One whose atoms have hopped to other sites could be lower.", "largest_move_as_the_opening_relaxed_A": 0.27}, "free_atom_moment_muB": {"r²SCAN+rVV10": 0.0, "HSE06+rVV10": 0.0, "rev-vdW-DF2": 0.0, "RPBE": 0.0}, "outcome": "A trap lies on the path, out of which the atom has to climb about 2.0 eV in r²SCAN+rVV10, more than the barrier from above.", "energies": {"barrier_from_above_eV": {"r²SCAN+rVV10": 1.42, "HSE06+rVV10": 1.56, "rev-vdW-DF2": 1.42, "RPBE": 1.61}, "barrier_from_below_eV": {"r²SCAN+rVV10": 1.28, "HSE06+rVV10": 1.42, "rev-vdW-DF2": 1.32, "RPBE": 1.59}, "binding_energy_eV": {"r²SCAN+rVV10": 0.47, "HSE06+rVV10": 0.21, "rev-vdW-DF2": -0.34, "RPBE": -0.9}, "top_over_the_free_atom_eV": {"r²SCAN+rVV10": 1.17, "HSE06+rVV10": 1.28, "rev-vdW-DF2": 1.22, "RPBE": 1.69}, "top_over_the_deepest_minimum_eV": {"r²SCAN+rVV10": 1.64, "HSE06+rVV10": 1.5, "rev-vdW-DF2": 0.88, "RPBE": 0.78}, "deepest_minimum_over_the_solid_metal_eV": {"r²SCAN+rVV10": 1.22}, "top_over_the_solid_metal_eV": {"r²SCAN+rVV10": 2.86}, "deepest_minimum_over_an_adatom_on_the_perfect_sheet_eV": {"r²SCAN+rVV10": -0.35, "HSE06+rVV10": -0.07, "rev-vdW-DF2": 0.45, "RPBE": 0.81}, "top_over_an_adatom_on_the_perfect_sheet_eV": {"r²SCAN+rVV10": 1.29, "HSE06+rVV10": 1.43, "rev-vdW-DF2": 1.33, "RPBE": 1.59}}, "landing_from_above": {"height_A": 4.56, "nearest_neighbours_A": {"Ga": [3.74, 3.75, 3.76]}, "guest_hirshfeld_moment_muB": 0.0, "guest_bader_charge_e": 0.02, "largest_move_of_a_sheet_atom_A": 0.01, "cell_moment_muB": {"r²SCAN+rVV10": 0.0, "HSE06+rVV10": 0.0, "rev-vdW-DF2": 0.0, "RPBE": 0.0}, "highest_filled_and_lowest_empty_level_from_the_upper_vacuum_eV": {"r²SCAN+rVV10": [-5.87, -4.08], "HSE06+rVV10": [-5.98, -3.89]}}, "landing_from_below": {"height_A": -5.4, "nearest_neighbours_A": {"S": [3.71, 3.71, 3.76]}, "guest_hirshfeld_moment_muB": 0.0, "guest_bader_charge_e": 0.03, "largest_move_of_a_sheet_atom_A": 0.01, "cell_moment_muB": {"r²SCAN+rVV10": 0.0, "HSE06+rVV10": 0.0, "rev-vdW-DF2": 0.0, "RPBE": 0.0}, "highest_filled_and_lowest_empty_level_from_the_upper_vacuum_eV": {"r²SCAN+rVV10": [-5.83, -4.05], "HSE06+rVV10": [-5.97, -3.89]}}, "deepest_minimum": {"height_A": 1.78, "nearest_neighbours_A": {"Ga": [2.38, 2.38, 2.38]}, "guest_hirshfeld_moment_muB": 0.45, "guest_bader_charge_e": 0.02, "largest_move_of_a_sheet_atom_A": 0.5, "cell_moment_muB": {"r²SCAN+rVV10": 2.0, "HSE06+rVV10": 2.0, "rev-vdW-DF2": 2.0, "RPBE": 2.0}, "highest_filled_and_lowest_empty_level_from_the_upper_vacuum_eV": {"r²SCAN+rVV10": [-5.24, -4.41], "HSE06+rVV10": [-5.48, -4.28]}}, "top_of_the_path": {"height_A": -3.71, "nearest_neighbours_A": {"S": [2.32, 2.33, 2.37], "Ga": [2.67]}, "guest_hirshfeld_moment_muB": 0.19, "guest_bader_charge_e": 0.79, "sheet_bonds_made": ["Ga–Ga from 3.12 to 2.61 Å"], "largest_move_of_a_sheet_atom_A": 0.58, "cell_moment_muB": {"r²SCAN+rVV10": 0.0, "HSE06+rVV10": 0.0, "rev-vdW-DF2": 0.0, "RPBE": 0.0}, "highest_filled_and_lowest_empty_level_from_the_upper_vacuum_eV": {"r²SCAN+rVV10": [-5.27, -4.82], "HSE06+rVV10": [-5.39, -4.64]}, "energy_of_bending_the_sheet_alone_eV": 2.15}, "lower_minimum_with_an_atom_of_the_sheet_out_of_its_place": {"under_the_deepest_that_counts_eV": 0.43, "height_A": 1.3, "from_the_axis_A": 2.53, "nearest_neighbours_A": {"S": [2.26, 2.26], "Ga": [2.48, 2.51]}, "sheet_bonds_opened": ["Ga–S from 2.36 to 3.97 Å", "Ga–S from 2.37 to 3.97 Å"], "sheet_bonds_made": ["Ga–Ga from 3.12 to 2.40 Å", "Ga–Ga from 3.12 to 2.40 Å"]}, "path": {"about": "From above to below, in r²SCAN+rVV10, without the finer mesh. Energies count from the landing from above, and the images' include the smearing's entropy.", "steps": [{"minimum_eV": 0.0, "height_A": 4.56, "nearest_neighbours_A": {"Ga": [3.74, 3.75, 3.76]}}, {"hop": "not climbed, as it looked far lower than the highest"}, {"minimum_eV": -0.02, "height_A": 1.78, "nearest_neighbours_A": {"Ga": [2.38, 2.38, 2.38]}}, {"hop": "climbed", "top_eV": 1.23, "images_height_A": [1.78, 0.73, 0.32, -0.16, -0.91, -1.55, -1.6, -1.51, -1.34], "images_eV": [-0.02, 0.12, 0.34, 0.7, 1.23, 0.84, 0.57, 0.05, -0.37], "images_cell_moment_muB": [2.0, 2.0, 0.0, 0.0, 0.0, 0.0, 0.0, 0.0, 0.0]}, {"minimum_eV": -0.37, "height_A": -1.34, "nearest_neighbours_A": {"S": [2.28, 2.28, 2.31], "Ga": [2.6]}}, {"hop": "climbed", "images_height_A": [-1.34, -1.51, -2.28, -2.73, -3.17, -3.71, -4.68, -5.5, -5.4], "images_eV": [-0.37, 0.11, 0.73, 0.99, 1.45, 1.59, 0.33, 0.14, 0.13], "images_cell_moment_muB": [0, 0, 0, 0, 0, 0, 0, 0, 0]}, {"minimum_eV": 0.13, "height_A": -5.4, "nearest_neighbours_A": {"S": [3.71, 3.71, 3.76]}}], "crosses_this_far_from_the_axis_A": 0.5, "higher_paths_tops_eV": [1.74]}, "structures": {"about": "Cartesian positions in Å, from r²SCAN+rVV10, of the guest and of 24 of the sheet's atoms about its way.", "cell": [[14.308, 0.0, 0.0], [-7.154, 12.391, 0.0], [0.0, 0.0, 19.0]], "empty": ["Ga -1.56 0.90 1.17", "Ga -1.74 1.00 -1.29", "S 0.00 0.00 -2.47", "S -1.74 2.99 2.26", "S -1.79 3.10 -2.29", "Ga 0.00 -1.80 1.17", "Ga 0.00 -2.01 -1.29", "S 1.72 -3.00 2.26", "S 1.79 -3.10 -2.29", "Ga 1.56 0.90 1.17", "Ga 1.74 1.00 -1.29", "S 3.46 0.01 2.26", "S 3.58 0.00 -2.29", "Ga 0.00 4.12 1.22", "Ga 0.00 4.14 -1.22", "S 1.74 2.99 2.26", "S 1.79 3.10 -2.29", "Ga 3.57 -2.06 1.22", "Ga 3.59 -2.07 -1.22", "Ga 5.32 1.03 1.24", "Ga 5.35 1.03 -1.20", "Ga 3.56 4.09 1.24", "S -3.46 0.01 2.26", "S -1.72 -3.00 2.26"], "landing_from_above": ["Zn 0.04 0.00 4.45", "Ga -1.55 0.89 1.16", "Ga -1.74 1.01 -1.29", "S 0.00 0.00 -2.47", "S -1.73 2.99 2.26", "S -1.79 3.11 -2.30", "Ga 0.00 -1.80 1.16", "Ga 0.00 -2.01 -1.29", "S 1.72 -3.00 2.26", "S 1.80 -3.10 -2.30", "Ga 1.56 0.90 1.16", "Ga 1.74 1.01 -1.29", "S 3.45 0.01 2.26", "S 3.58 -0.01 -2.30", "Ga 0.00 4.12 1.22", "Ga 0.00 4.14 -1.22", "S 1.74 2.99 2.26", "S 1.79 3.11 -2.30", "Ga 3.57 -2.06 1.22", "Ga 3.59 -2.07 -1.22", "Ga 5.32 1.03 1.24", "Ga 5.35 1.03 -1.20", "Ga 3.56 4.09 1.24", "S -3.45 0.01 2.26", "S -1.72 -3.00 2.26"], "landing_from_below": ["Zn 1.99 -1.15 -5.44", "Ga -1.56 0.90 1.17", "Ga -1.74 1.00 -1.28", "S 0.00 0.00 -2.47", "S -1.74 3.00 2.26", "S -1.79 3.10 -2.29", "Ga 0.00 -1.80 1.17", "Ga 0.00 -2.01 -1.29", "S 1.72 -3.00 2.25", "S 1.79 -3.10 -2.29", "Ga 1.56 0.90 1.17", "Ga 1.74 1.00 -1.29", "S 3.46 0.01 2.25", "S 3.59 0.00 -2.29", "Ga 0.00 4.12 1.22", "Ga 0.00 4.14 -1.22", "S 1.74 2.99 2.25", "S 1.79 3.10 -2.29", "Ga 3.57 -2.06 1.22", "Ga 3.59 -2.07 -1.22", "Ga 5.32 1.03 1.24", "Ga 5.36 1.04 -1.19", "Ga 3.56 4.09 1.24", "S -3.46 0.01 2.26", "S -1.72 -3.00 2.26"], "deepest_minimum": ["Zn 0.00 0.00 1.87", "Ga -1.99 1.15 1.22", "Ga -1.86 1.08 -1.21", "S 0.00 0.00 -2.13", "S -1.82 3.16 2.34", "S -1.78 3.12 -2.33", "Ga 0.00 -2.29 1.22", "Ga 0.00 -2.15 -1.21", "S 1.83 -3.16 2.34", "S 1.81 -3.10 -2.33", "Ga 1.99 1.15 1.22", "Ga 1.86 1.08 -1.21", "S 3.65 0.00 2.34", "S 3.59 -0.01 -2.33", "Ga 0.00 4.12 1.23", "Ga 0.00 4.12 -1.22", "S 1.82 3.16 2.34", "S 1.78 3.12 -2.33", "Ga 3.56 -2.06 1.23", "Ga 3.57 -2.06 -1.22", "Ga 5.39 1.03 1.21", "Ga 5.37 1.02 -1.23", "Ga 3.59 4.15 1.21", "S -3.65 0.00 2.34", "S -1.83 -3.16 2.34"], "top_of_the_path": ["Zn 1.90 1.03 -3.46", "Ga -1.41 0.58 1.29", "Ga -1.70 1.02 -1.14", "S 0.17 0.05 -2.27", "S -1.71 2.89 2.21", "S -1.77 3.07 -2.24", "Ga -0.30 -1.78 1.23", "Ga 0.01 -2.08 -1.23", "S 1.62 -2.93 2.15", "S 1.79 -3.12 -2.33", "Ga 1.43 1.04 1.65", "Ga 1.99 1.14 -0.79", "S 3.52 0.03 2.35", "S 3.77 -0.07 -2.62", "Ga 0.02 4.10 1.28", "Ga 0.00 4.13 -1.18", "S 1.82 3.24 2.45", "S 1.81 3.16 -2.40", "Ga 3.47 -1.95 1.17", "Ga 3.57 -2.04 -1.30", "Ga 5.26 1.02 1.18", "Ga 5.37 1.03 -1.29", "Ga 3.55 4.11 1.21", "S -3.56 -0.05 2.32", "S -1.87 -3.14 2.33"]}, "notes_on_the_results": {"doubts": ["The finer k-mesh moved r²SCAN+rVV10's binding energy from 0.27 to 0.47 eV, so it probably depends on the cell's size too."]}, "run_times": ["relaxation with r²SCAN+rVV10 in our DFT code (4 atoms): 8 s on 8 vCPUs (AMD EPYC).", "starting structures, relaxed by the learned potential PET-MAD-S 1.6 (63 atoms): 28 s on 4 vCPUs (AMD EPYC).", "r²SCAN+rVV10 relaxations in our DFT code, with searches for lower electronic states, 34 runs (63 to 64 atoms): 27 to 171 s each on 16 vCPUs (AMD EPYC, AMD EPYC 9755, Intel Xeon).", "a search for resting places and paths, by the learned potential PET-MAD-S 1.6 (64 atoms): 1,082 s on 8 vCPUs (Intel Xeon).", "r²SCAN+rVV10 climbing elastic band in our DFT code, with a search for lower electronic states at its top, 6 runs (64 atoms): 209 to 1,306 s each on 16 vCPUs (AMD EPYC, Intel Xeon).", "single points in our DFT code, with searches for lower electronic states, by r²SCAN+rVV10, rev-vdW-DF2, RPBE, 6 runs (1 to 64 atoms): 23 to 674 s each on 16 vCPUs (AMD EPYC, Intel Xeon).", "HSE06+rVV10 single point in our DFT code, started from r²SCAN+rVV10's, with searches for lower electronic states, 4 runs (64 atoms): 17 to 24 s each on one H100.", "single points in our DFT code, with searches for lower electronic states, by r²SCAN+rVV10 (63 atoms): 48 s on 16 vCPUs (Intel Xeon).", "HSE06+rVV10 single point in our DFT code, started from r²SCAN+rVV10's, with searches for lower electronic states, 2 runs (1 to 63 atoms): 15 to 18 s each on one H200.", "r²SCAN+rVV10 relaxation of the solid metal in our DFT code (2 atoms): 17 s on 8 vCPUs (AMD EPYC)."]}